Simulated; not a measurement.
{"fragment": "Al(dmap)I", "formula": "AlC5H12NOI", "abbreviations": {"dmap": "1-dimethylamino-2-propoxide, C5H12NO"}, "face": "Ni₂Al₃(10-11)", "about": "Part of a network of reactions for the thermal atomic layer deposition of Ni2Al3 on itself. The slab was cut from the crystal at rev-vdW-DF2's lattice (a = 4.023, c = 4.895 Å), and is 8.5 Å thick, with its lowest 56% of atoms held and Al outermost. In rev-vdW-DF2 it had the lowest surface energy of 27 endings of 9 low-index faces that aren't polar, each in its smallest cell, at chemical potentials midway between those of the film's equilibria with its two neighbouring solids. In rev-vdW-DF2's tests of this slab with Cl, CO and an adatom, a finer k-mesh than the energies' moved an energy of adsorption by up to 0.01 eV (0.9%), a wider cell (where the site was the same) by 0.01 eV (0.9%), and more held layers by 0.04 eV (2.9%), where the percentages are of those energies' mean size.", "method": "Plane-wave PAW DFT. rev-vdW-DF2 made the structures and vibrations, from starts that learned potentials proposed, and r²SCAN+rVV10, optB88-vdW and RPBE are single points on those structures. optB88-vdW is close kin to rev-vdW-DF2, so their agreement shows little, and RPBE has no dispersion, so it binds large fragments too weakly. A star marks what is adsorbed. Each fragment is alone in its cell on a clean face, where a film that grows is crowded and rough. Energies are electronic, with no zero-point energy unless they say so. The slab is Al60Ni30, with its lowest 50 atoms held, in a cell of 1.21 nm² by 27.5 Å, with a dipole correction. Its k-mesh is 2×2 shifted for structures and 3×3 for energies, which are extrapolated from a Gaussian smearing of 0.2 eV. Each energy had a search for lower electronic states. rev-vdW-DF2's also tested for a magnet, and the other methods have spin only where it found one. Free molecules and solids were relaxed in rev-vdW-DF2 too, in cells and meshes of their own, and each method has one cutoff for them and the slab. Atoms count as bonded within 1.22 times the sum of their covalent radii plus 0.1 Å, and hollows of different stacking aren't told apart. Wavenumbers are with the slab held still, so by the reduced mass the stretch of a bond to one of its atoms is too low, by up to about half where that atom is much the lighter.", "search": "The learned potential PET-MAD relaxed 112 starts, which were made by docking it at random sites. It then tried 96 changes to the lowest. Another learned potential relaxed 144 more starts. DFT relaxed 5 of the proposed structures.", "known_errors": ["Against 9 binding energies of H, O and small molecules on Ru, Rh and Ir, derived from measurements, the mean absolute error was 0.33 eV (29% of the mean size) in rev-vdW-DF2, 0.49 (43%) in r²SCAN+rVV10, 0.33 (29%) in optB88-vdW and 0.29 (25%) in RPBE. In rev-vdW-DF2, all of them were too strong. RPBE's error is mostly that of NH₃ and two alkanes, which it binds too weakly or not at all. In rev-vdW-DF2, 7 differences between them of over 0.2 eV (0.61 on average) were 25% off, and 100% had the right sign. So rev-vdW-DF2 missed our pass mark (0.2 eV and 25%, with differences under 50% off and 85% right in sign). Trends between faces are barely tested. No measured case had a halogen, a precursor or a large ligand, or was on Mo or a compound.", "In all 26 whole reactions that were checked against tabulated enthalpies (of metal halides, carbonyls and RuO₄), all four methods put the way from the gaseous precursor to the film too far uphill, by a mean 1.6 to 1.9 eV a molecule (47% to 57% of the mean size). Their spread doesn't show this error, and how it's shared among the steps is unknown.", "A random 75 early fragments were searched again, about three times as hard and from another seed. In rev-vdW-DF2 that found a state over 0.1 eV lower (3% of a mean formation energy) in 6 of them, by at most 0.8 eV. The larger ones among them had had about 50 to 65 starts on PET-MAD, where later ones have 112."], "first_starts_that_became_something_else_on_PET-MAD": {"Al(dmap)* + I*": 16}, "formation_energy_eV": {"reaction": "Al(solid) + 5 CH4(g) + H2O(g) + NH3(g) + HI(g) → Al(dmap)I* + 7 H2(g)", "rev-vdW-DF2": 0.03, "r²SCAN+rVV10": 0.43, "optB88-vdW": -0.35, "RPBE": 2.69, "range": "3.04 eV, 347% of their mean size (0.78 eV without RPBE)", "signs": "differ"}, "in_rev-vdW-DF2": {"bonded": "Al to 2 Al; O to 1 Al; I to 1 Al", "bonds_to_the_slab_Å": {"Al1–Al(s)": [2.48, 3.06], "O8–Al(s)": [1.95], "I21–Al(s)": [3.16]}, "own_bonds_Å": {"C2–C6": 1.52, "Al1–O8": 1.86, "C6–O8": 1.45, "C6–C9": 1.53, "Al1–N12": 2.08, "C9–N12": 1.49, "N12–C13": 1.48, "N12–C17": 1.49, "Al1–I21": 2.67}, "bader_charge_e": -0.77, "bader_charges_e": {"Al1": 1.01, "C2": 0.01, "C6": 0.47, "O8": -1.44, "C9": 0.28, "N12": -1.13, "C13": 0.29, "C17": 0.26, "I21": -0.76}, "work_function_eV": {"clean": 3.87, "with_it": 2.52}, "largest_move_of_a_slab_atom_Å": 0.28, "poses_and_their_eV_above_it_on_the_structures_mesh": [["Al to 2 Al; O to 1 Al; I to 1 Al", 0.0], ["Al to 2 Al; O to 1 Al", 0.07], ["Al to 4 Al; O to 1 Al; I to 1 Al", 0.33], ["Al to 2 Al; O to 1 Al", 0.43]], "structure_Å": "Al1 0.00 0.00 2.27; C2 1.00 -3.70 3.51; H3 -0.09 -3.75 3.68; H4 1.52 -4.06 4.42; H5 1.25 -4.38 2.69; C6 1.42 -2.28 3.20; H7 2.49 -2.26 2.91; O8 0.67 -1.72 2.09; C9 1.16 -1.37 4.41; H10 0.17 -1.60 4.82; H11 1.92 -1.55 5.19; N12 1.15 0.06 4.00; C13 0.61 0.91 5.09; H14 1.27 0.86 5.97; H15 0.55 1.94 4.74; H16 -0.40 0.56 5.36; C17 2.51 0.52 3.65; H18 3.18 0.43 4.53; H19 2.47 1.57 3.33; H20 2.92 -0.06 2.81; I21 -2.50 -0.12 3.19; Al(s) 0.75 -2.12 0.19; Al(s) 0.26 1.04 0.03; Al(s) -2.71 -0.12 0.04"}, "run_times": ["a search for a fragment's poses with the learned potential PET-MAD (111 atoms): 1,032 s on 16 vCPUs (Intel Xeon).", "relaxations with a learned potential, and not DFT (111 atoms): 29 s on one shared H100.", "rev-vdW-DF2 relaxation of a slab, 6 runs (90 to 111 atoms): 31 to 385 s each on 16 vCPUs (AMD EPYC, Intel Xeon).", "rev-vdW-DF2 single point on a slab, with a search for lower electronic states, 4 runs (90 to 111 atoms): 22 to 646 s each on 16 vCPUs (AMD EPYC, Intel Xeon).", "r²SCAN+rVV10 single point on a slab, with a search for lower electronic states, 2 runs (90 to 111 atoms): 155 to 209 s each on 16 vCPUs (AMD EPYC, Intel Xeon).", "optB88-vdW single point on a slab, with a search for lower electronic states, 2 runs (90 to 111 atoms): 75 to 123 s each on 16 vCPUs (Intel Xeon).", "RPBE single point on a slab, with a search for lower electronic states, 2 runs (90 to 111 atoms): 110 to 205 s each on 16 vCPUs (Intel Xeon).", "rev-vdW-DF2 force constants of an adsorbate by finite differences in the DFT code, 4 runs (111 atoms): 642 to 1,102 s each on 16 vCPUs (AMD EPYC, Intel Xeon)."]}